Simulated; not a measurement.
{"series": "Rh(chd)* → Rh* + chd* (chd is 1,3-cyclohexadiene, C6H8), on the clean faces of conductors", "what_changes": "the face", "about": "These values are gathered from the members' own records, and the series may have further members that aren't given here. A pair of members is compared in the methods that have both. The methods disagree on it if two put it in opposite orders, each by more than any stated margin, and it's otherwise too close to tell if one is within that margin. Signs are counted likewise. A percentage is null where the mean size is within the margin. Agreement between methods doesn't show that they're right.", "quantities": [{"quantity": "the reaction's energy, in eV", "methods_and_checks": ["Plane-wave PAW DFT. rev-vdW-DF2 made the structures and vibrations, from starts that learned potentials proposed, and r²SCAN+rVV10, optB88-vdW and RPBE are single points on those structures. optB88-vdW is close kin to rev-vdW-DF2, so their agreement shows little, and RPBE has no dispersion, so it binds large fragments too weakly. A star marks what is adsorbed. Each fragment is alone in its cell on a clean face, where a film that grows is crowded and rough. Energies are electronic, with no zero-point energy unless they say so. Against 9 binding energies of H, O and small molecules on Ru, Rh and Ir, derived from measurements, the mean absolute error was 0.33 eV (29% of the mean size) in rev-vdW-DF2, 0.49 (43%) in r²SCAN+rVV10, 0.33 (29%) in optB88-vdW and 0.29 (25%) in RPBE. In rev-vdW-DF2, all of them were too strong. RPBE's error is mostly that of NH₃ and two alkanes, which it binds too weakly or not at all. In rev-vdW-DF2, 7 differences between them of over 0.2 eV (0.61 on average) were 25% off, and 100% had the right sign. So rev-vdW-DF2 missed our pass mark (0.2 eV and 25%, with differences under 50% off and 85% right in sign). Trends between faces are barely tested. No measured case had a halogen, a precursor or a large ligand, or was on Mo or a compound. In all 26 whole reactions that were checked against tabulated enthalpies (of metal halides, carbonyls and RuO₄), all four methods put the way from the gaseous precursor to the film too far uphill, by a mean 1.6 to 1.9 eV a molecule (47% to 57% of the mean size). Their spread doesn't show this error, and how it's shared among the steps is unknown."], "members": [{"member": "Rh(100)", "rev-vdW-DF2": -0.1, "r²SCAN+rVV10": -0.12, "optB88-vdW": -0.11, "RPBE": 0.01}, {"member": "Rh(111)", "rev-vdW-DF2": 0.13, "r²SCAN+rVV10": 0.04, "optB88-vdW": 0.18, "RPBE": 0.85}, {"member": "Rh(211)", "rev-vdW-DF2": -0.05, "r²SCAN+rVV10": -0.05, "optB88-vdW": -0.06, "RPBE": -0.14}], "agreement": {"margin": 0.05, "all methods but RPBE": {"on_each_member's_sign": {"agree": 1, "disagree": 0, "too_close_to_tell": 2}, "on_each_pair's_order": {"agree": 2, "disagree": 0, "too_close_to_tell": 1}}, "all methods": {"on_each_member's_sign": {"agree": 0, "disagree": 0, "too_close_to_tell": 3}, "on_each_pair's_order": {"agree": 2, "disagree": 1}}, "r²SCAN+rVV10 against rev-vdW-DF2": {"on_each_member's_sign": {"agree": 1, "disagree": 0, "too_close_to_tell": 2}, "on_each_pair's_order": {"agree": 2, "disagree": 0, "too_close_to_tell": 1}, "mean_difference": -0.0367, "mean_absolute_difference_as_percent_of_the_mean_size": 39.3, "mean_absolute_difference_in_changes_between_members_as_percent_of_their_mean_size": 39.1}, "optB88-vdW against rev-vdW-DF2": {"on_each_member's_sign": {"agree": 2, "disagree": 0, "too_close_to_tell": 1}, "on_each_pair's_order": {"agree": 2, "disagree": 0, "too_close_to_tell": 1}, "mean_difference": 0.01, "mean_absolute_difference_as_percent_of_the_mean_size": 25.0, "mean_absolute_difference_in_changes_between_members_as_percent_of_their_mean_size": 26.1}, "RPBE against rev-vdW-DF2": {"on_each_member's_sign": {"agree": 1, "disagree": 0, "too_close_to_tell": 2}, "on_each_pair's_order": {"agree": 2, "disagree": 0, "too_close_to_tell": 1}, "mean_difference": 0.247, "mean_absolute_difference_as_percent_of_the_mean_size": 328.6, "mean_absolute_difference_in_changes_between_members_as_percent_of_their_mean_size": 352.2}}}, {"quantity": "the barrier, as the rise from the reactants to the highest of them, the top and the products, in eV", "methods_and_checks": ["Plane-wave PAW DFT. rev-vdW-DF2 made the structures and vibrations, from starts that learned potentials proposed, and r²SCAN+rVV10, optB88-vdW and RPBE are single points on those structures. optB88-vdW is close kin to rev-vdW-DF2, so their agreement shows little, and RPBE has no dispersion, so it binds large fragments too weakly. A star marks what is adsorbed. Each fragment is alone in its cell on a clean face, where a film that grows is crowded and rough. Energies are electronic, with no zero-point energy unless they say so. Against 15 barriers of small molecules on Ru, Rh, Ir and NiAl, derived from measurements (three are those of functionals that match molecular beams, one of them RPBE), the mean absolute error was 0.41 eV (46% of the mean size) in rev-vdW-DF2, 0.50 (55%) in r²SCAN+rVV10, 0.35 (39%) in optB88-vdW and 0.16 (18%) in RPBE. On average rev-vdW-DF2 put the 7 from the gas 0.56 eV (77%) too low, the 5 splittings on the surface 0.29 eV (31%) too low and the 3 recombinations 0.28 eV (22%) too high. In rev-vdW-DF2, 29 differences between them of over 0.2 eV (0.87 on average) were 58% off, and 86% had the right sign. So rev-vdW-DF2 missed our pass mark (0.2 eV and 25%, with differences under 50% off and 85% right in sign). RPBE met it. Trends between faces are barely tested. No measured case had a halogen, a precursor or a large ligand, or was on Mo or a silicide. In all 26 whole reactions that were checked against tabulated enthalpies (of metal halides, carbonyls and RuO₄), all four methods put the way from the gaseous precursor to the film too far uphill, by a mean 1.6 to 1.9 eV a molecule (47% to 57% of the mean size). Their spread doesn't show this error, and how it's shared among the steps is unknown."], "members": [{"member": "Rh(100)", "note": "The reactants are still whole on both sides of this saddle, so it only changes how they're bound. ", "rev-vdW-DF2": 1.66, "r²SCAN+rVV10": 1.77, "optB88-vdW": 1.73, "RPBE": 1.57}, {"member": "Rh(111)", "note": "The reactants are still whole on both sides of this saddle, so it only changes how they're bound.", "rev-vdW-DF2": 0.7, "r²SCAN+rVV10": 0.73, "optB88-vdW": 0.67, "RPBE": 1.0}, {"member": "Rh(211)", "rev-vdW-DF2": 0.73, "r²SCAN+rVV10": 0.71, "optB88-vdW": 0.81, "RPBE": 0.91}], "agreement": {"margin": 0.05, "all methods but RPBE": {"on_each_member's_sign": {"agree": 3, "disagree": 0}, "on_each_pair's_order": {"agree": 2, "disagree": 0, "too_close_to_tell": 1}}, "all methods": {"on_each_member's_sign": {"agree": 3, "disagree": 0}, "on_each_pair's_order": {"agree": 2, "disagree": 1}}, "r²SCAN+rVV10 against rev-vdW-DF2": {"on_each_member's_sign": {"agree": 3, "disagree": 0}, "on_each_pair's_order": {"agree": 2, "disagree": 0, "too_close_to_tell": 1}, "mean_difference": 0.04, "mean_absolute_difference_as_percent_of_the_mean_size": 5.2, "mean_absolute_difference_in_changes_between_members_as_percent_of_their_mean_size": 13.5}, "optB88-vdW against rev-vdW-DF2": {"on_each_member's_sign": {"agree": 3, "disagree": 0}, "on_each_pair's_order": {"agree": 2, "disagree": 0, "too_close_to_tell": 1}, "mean_difference": 0.04, "mean_absolute_difference_as_percent_of_the_mean_size": 5.8, "mean_absolute_difference_in_changes_between_members_as_percent_of_their_mean_size": 11.5}, "RPBE against rev-vdW-DF2": {"on_each_member's_sign": {"agree": 3, "disagree": 0}, "on_each_pair's_order": {"agree": 2, "disagree": 0, "too_close_to_tell": 1}, "mean_difference": 0.13, "mean_absolute_difference_as_percent_of_the_mean_size": 18.4, "mean_absolute_difference_in_changes_between_members_as_percent_of_their_mean_size": 40.6}}}]}